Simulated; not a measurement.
{"formula": "CsBa2Nb3O10", "space_group": "P4/mmm", "property": "Bader charges", "method": {"name": "r²SCAN, with Bader's analysis of the density", "program": "our DFT code", "known_error": "In our tests on over 100 crystals, our DFT code's and VASP's mean charges of an element differed by 0.01 e in the median, and by about 0.3 e at most, in perchlorates, where our DFT code's match a calculation with all the electrons."}, "notes": ["Sites are numbered by element in the order of the structure's list, and are given only where an element's atoms differ by 0.05 e or more.", "A Bader charge is not an oxidation state: in a salt it's usually smaller, and in an alloy it also counts how the atoms share the space.", "Our own script averages the atoms' charges, and gives any maximum of the density on a bond between two like atoms of a non-metal or metalloid to those atoms.", "The remaining notes are on the crystal's structure and ground state.", "The gap in r²SCAN is typically 20 to 30% too narrow, by our tests."], "structure": {"cell": {"a": 3.977, "c": 15.78}, "sites": [["Cs", "1a", 0, 0, 0], ["Ba", "2g", 0, 0, 0.3566], ["Nb", "1d", 0.5, 0.5, 0.5], ["Nb", "2h", 0.5, 0.5, 0.2101], ["O", "2e", 0, 0.5, 0.5], ["O", "2h", 0.5, 0.5, 0.0991], ["O", "2h", 0.5, 0.5, 0.3755], ["O", "4i", 0, 0.5, 0.2349]], "relaxed_in": "r²SCAN", "starting_structure": "a measured one from the Crystallography Open Database"}, "values": {"mean_charges_e": {"Cs": 0.91, "Ba": 1.59, "Nb": 2.81, "O": -1.25}, "charges_of_unlike_sites_e": {"Nb1": 2.85, "Nb2": 2.79, "O1": -1.3, "O2": -1.08, "O3": -1.32, "O4": -1.28}, "mean_basin_volumes_Å3": {"Cs": 34.9, "Ba": 20.9, "Nb": 9.5, "O": 14.4}}, "ground_state": {"method": "r²SCAN", "program": "our DFT code", "energy_above_hull_meV_per_atom": 0, "magnetic_order": "none"}, "run_times": {"this_property": ["Our DFT code, r²SCAN single point with Bader charges (16 atoms, 196 k-points): 14 s on 4 vCPUs (AMD EPYC)."]}}